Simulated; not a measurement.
{"formula": "Ba2Al7Si", "space_group": "P-4m2", "property": "orbital make-up of the electronic states", "method": {"name": "r²SCAN, with Löwdin's projections of the states", "program": "our DFT code", "known_error": "In our tests on 61 crystals, our DFT code and VASP agreed within 0.05 eV on a centre and 1 point on a share nine times in ten, but another choice of orbitals often changes a share by 10 to 60% of itself, and typically moves a centre by 0.1 eV, or by 0.3 for an early metal's d and 0.7 for a metal's p."}, "notes": ["Our DFT code projects the states on free atoms' orbitals, made orthogonal by Löwdin's method, and our own script averages over energy, so counts and shares are approximate.", "A shell's centre is the mean energy of the middle 80% of its filled states, over all its element's atoms, and its marks are the means around their 10% and 90% points. Its count includes its share of the bonds, so a formally empty shell has one too.", "Energies are from the Fermi level, and states are counted down to −17 eV. A shell may have gaps between its marks, so its centre is a mean and needn't be a level. Weight in a distant band can pull a mark far out, and the centre too.", "Densities of states are of both spins, and are converged to about 5%, except beside narrow peaks and in dips. Those at the Fermi level are averaged over about 0.1 eV, so beside a steep edge they take in its tail.", "The rest of the states lies in shells that aren't named, such as most elements' outer s, or in no orbital, as between the atoms. Most metals' empty p shells aren't projected on, so their neighbours' counts and shares take in part of that weight.", "The empty d shell of Ba is projected on for the shares, and not for the counts.", "The d shell of Ba is wide enough to take in part of the neighbours' states, so its weight at the Fermi level can be too high.", "These states are calculated without spin–orbit coupling, which would split Ba 5p."], "values": {"filled_shells": {"Ba 5p": {"electrons_per_atom": 5.9, "centre_eV": -13.72, "lower_mark_eV": -13.9, "upper_mark_eV": -12.4}, "Al 3p": {"electrons_per_atom": 2.4, "centre_eV": -3.06, "lower_mark_eV": -7.8, "upper_mark_eV": -0.8}, "Si 3p": {"electrons_per_atom": 2.9, "centre_eV": -3.3, "lower_mark_eV": -6.8, "upper_mark_eV": -1.1}}, "states_at_the_fermi_level_per_eV_per_atom": 0.21, "mean_states_per_eV_per_atom_in_ranges_from_the_fermi_level": {"−1.5 to 0 eV": 0.36, "−0.3 to 0 eV": 0.27, "0 to 0.3 eV": 0.21, "0 to 1.5 eV": 0.43}, "shares_at_the_fermi_level_percent": {"Al 3p": 52, "Ba 5d": 18, "Si 3p": 9, "the rest": 20}, "states_at_the_fermi_level_per_eV_per_atom_of_its_element": {"Ba 5d": 0.2, "Al 3p": 0.16, "Si 3p": 0.2}}, "structure": {"cell": {"a": 4.599, "c": 11.025}, "sites": [["Ba", "2g", 0, 0.5, 0.2549], ["Al", "1a", 0, 0, 0], ["Al", "1b", 0.5, 0.5, 0], ["Al", "1c", 0.5, 0.5, 0.5], ["Al", "2g", 0, 0.5, 0.6221], ["Al", "2g", 0, 0.5, 0.868], ["Si", "1d", 0, 0, 0.5]], "relaxed_in": "r²SCAN", "starting_structure": "a calculated one from the Alexandria database"}, "ground_state": {"method": "r²SCAN", "program": "our DFT code", "energy_above_hull_meV_per_atom": 46, "magnetic_order": "none"}, "notes_on_the_results": {"notes": ["Within 1.5 eV of the Fermi level the density of states, per eV and atom and averaged over about 0.1 eV, is highest (0.65) at +1.15 eV. Within 1.5 eV of the Fermi level it is lowest (0.19) at +0.05 eV."]}, "run_times": {"this_property": ["Our DFT code, r²SCAN single point with density of states, 2 runs (10 atoms, 256 k-points, 1,176-point k-mesh for the density of states): 19 to 22 s each on 16 vCPUs (AMD EPYC).", "Of these, the runs added for the analysis of the shells (methods run: r²SCAN) used 5.9 vCPU-minutes.", "Of these, the runs added for the analysis of the Fermi level (methods run: r²SCAN) used 5.1 vCPU-minutes.", "A calculation may also rest on runs that weren't added for it."]}}